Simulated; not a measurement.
{"material": "Os(0001) on La₂O₃(0001) (A-type sesquioxide structure)", "family": "metal films on oxides and halides", "design": {"metal": "Os(0001)", "substrate": "La2O3(0001)"}, "interface": "Os(0001) on La₂O₃(0001) (A-type sesquioxide structure)", "metal_structure": "hcp", "model": "A clean film on a clean face, at 0 K. It is strained to a common cell with at least six of its atoms to a layer, and never to a smaller one or a multiple of that, even where the two lattices match, so it usually meets the face at many different sites. The work of adhesion is the work to part them, or twice the metal's surface energy if that is less. The contact angle follows from it by the Young–Dupré equation.", "method": "r²SCAN+rVV10 with PAW at 450 eV, in the DFT code. The learned potential PET-MAD searched for the face's reconstruction and the film's placing, and DFT relaxed the lowest that it found, with the ceramic's lower half held and the film's outer layers rigid. There is no dipole correction. Each material's crystal and surface energy, and an insulator's band edges, were calculated once beforehand, and aren't among this design's timed runs.", "check_against_measurements": {"summary": "The work of adhesion was compared with published wetting, mostly read at second hand (Harding 1970, Ogino 1973, Li 1992, Gladkikh 2015, and others). Nearly all is of liquid drops, whose works were divided by 0.78, the median ratio of the liquids' measured tensions to the calculated surface energies. On 46 pairs, changes were 0.73 J/m² off, against 0.84 for predicting none, but changes of substrate alone were no better than predicting none, and Fe, Co and Ni on silica came out about 1 J/m² too low. So the least change is supported only for a change of metal. A single contact angle, fitted to all pairs, does better, at 0.60. Pairs that reacted in the laboratory were left out, though some are allowed here, such as Ti on MgO. The angle was not scored, and the height and the barrier are unchecked. Three pairs that were found later, on Y₂O₃ and BaTiO₃, were missed by 0.4 to 0.6 J/m², and leave those figures nearly as they are. Only 16 of the listed crystals were compared, so the rest are unchecked, as are films of Sb, Bi and compounds.", "properties": {"work of adhesion": {"bar": "missed, with an error in a change of 0.73 J/m² where at most 0.45 was allowed, and 73% of signs right where 80% were needed", "least_change_taken_as_resolved": "0.8 J/m²"}}, "failed": {"a work of adhesion's change between two substrates": "an error in a change of 0.68 J/m², against a bar of 0.45 and 0.60 for predicting no change"}}, "known_limit": "The work to part is the strained film's, while the metal's surface energy is the unstrained one. The contact angle, the cap on the work of adhesion and any interface energy therefore mix the two, and may be biased where the strain changes the film's area by over 5%, as it does in this cell. The size of that bias wasn't calculated.", "work_of_adhesion_J_per_m2": 1.25, "work_to_part_J_per_m2": 1.25, "work_to_part_before_sides_relax_J_per_m2": 1.8, "work_to_part_by_PET_MAD_J_per_m2": 0.84, "given_back_as_sides_relax_J_per_m2": {"film": 0.19, "ceramic": 0.36}, "contact_angle_degrees": 131, "metal_surface_energy_J_per_m2": 3.64, "ceramic_surface_energy_mean_of_both_faces_J_per_m2": 0.98, "first_layer_above_highest_ceramic_atom_angstrom": 2.21, "first_layer_to_nearest_ceramic_atom": {"Os–O": {"least_angstrom": 2.14, "mean_angstrom": 2.93, "film_atoms": 9, "film_atoms_near_the_least": 3, "near_means_within_angstrom": 0.35}, "Os–La": {"least_angstrom": 3.2, "mean_angstrom": 3.4, "film_atoms": 9, "film_atoms_near_the_least": 9, "near_means_within_angstrom": 0.35}}, "in_the_top_angstrom_of_a_cell_of_the_bare_face": "1 O and 1 La", "area_angstrom2": 53.5, "film_principal_strains": [-0.0407, -0.0407], "angle_as_laid_between_film_shortest_in_plane_bond_and_face_shortest_repeat_degrees": 0.0, "k_mesh": [4, 4, 1], "electron_barrier_with_HSE06_edges_eV": 2.51, "ceramic_HSE06_gap_on_its_mesh_eV": 5.29, "barrier_range_over_the_middle_atoms_eV": 0.46, "barrier_definition": "The bulk's HSE06 conduction edge, lined up on the electrostatic potential at the slab's middle atoms, less the slab's r²SCAN+rVV10 Fermi level. The range is the span of those atoms' line-ups. That span is between single sites of a thin, relaxed slab, and isn't the mean's error. In 173 test designs the innermost atoms alone moved the mean by at most about 0.25 eV.", "bulk_HSE06_and_r2SCAN_edges_seconds_on_16_CPUs": 53, "structure_relaxed_by_PET_MAD": {"cell_angstrom": [[7.857, 0.0, 0.0], [-3.929, 6.805, 0.0], [0.0, 0.0, 30.333]], "elements": ["O", "O", "O", "O", "La", "La", "La", "La", "O", "O", "O", "O", "La", "La", "La", "La", "O", "O", "O", "O", "O", "O", "O", "O", "La", "La", "La", "La", "O", "O", "O", "O", "La", "La", "La", "La", "O", "O", "O", "O", "Os", "Os", "Os", "Os", "Os", "Os", "Os", "Os", "Os", "Os", "Os", "Os", "Os", "Os", "Os", "Os", "Os", "Os", "Os", "Os", "Os", "Os", "Os", "Os", "Os", "Os", "Os", "Os", "Os", "Os", "Os", "Os", "Os", "Os", "Os", "Os"], "positions_angstrom": [[0.006, 2.272, 5.5], [-1.959, 5.675, 5.5], [3.934, 2.272, 5.5], [1.97, 5.675, 5.5], [1.982, 1.147, 6.103], [0.018, 4.549, 6.103], [5.91, 1.147, 6.103], [3.946, 4.549, 6.103], [3.91, 6.79, 7.606], [5.874, 3.388, 7.606], [-0.019, 6.79, 7.606], [1.945, 3.388, 7.606], [0.004, 2.271, 9.084], [-1.96, 5.673, 9.084], [3.933, 2.271, 9.084], [1.968, 5.673, 9.084], [1.964, 1.134, 9.743], [-0.0, 4.536, 9.743], [5.893, 1.134, 9.743], [3.929, 4.536, 9.743], [-0.027, 2.25, 11.608], [-1.959, 5.669, 11.423], [3.959, 2.253, 11.606], [1.969, 5.703, 11.606], [1.966, 1.083, 12.196], [-0.04, 4.561, 12.195], [5.892, 1.134, 12.247], [3.974, 4.562, 12.196], [8.194, -0.189, 13.766], [5.898, 3.772, 13.774], [3.617, -0.182, 13.772], [1.965, 3.409, 13.814], [0.019, 2.273, 15.245], [-1.956, 5.668, 15.235], [3.937, 2.268, 15.248], [1.974, 5.656, 15.242], [1.978, 1.329, 16.084], [0.178, 4.438, 16.084], [5.908, 1.13, 14.77], [3.766, 4.433, 16.081], [3.254, 8.678, 18.325], [5.901, 4.148, 18.344], [0.69, 8.679, 18.326], [4.584, 6.43, 18.344], [3.326, 4.183, 18.156], [5.9, 8.642, 18.155], [1.972, 6.457, 18.325], [8.474, 4.184, 18.155], [7.22, 6.431, 18.344], [7.226, 3.408, 20.43], [5.901, 5.67, 20.476], [4.576, 3.409, 20.431], [4.604, 7.948, 20.43], [3.279, 5.654, 20.429], [9.829, 3.402, 20.332], [1.972, 7.938, 20.5], [8.522, 5.654, 20.43], [7.197, 7.948, 20.431], [3.28, 8.693, 22.678], [5.9, 4.157, 22.678], [0.661, 8.693, 22.678], [4.59, 6.425, 22.678], [3.28, 4.157, 22.678], [5.9, 8.693, 22.678], [1.971, 6.425, 22.678], [8.519, 4.157, 22.678], [7.209, 6.425, 22.678], [7.209, 3.401, 24.833], [5.9, 5.669, 24.833], [4.59, 3.401, 24.833], [4.59, 7.937, 24.833], [3.28, 5.669, 24.833], [9.828, 3.401, 24.833], [1.971, 7.937, 24.833], [8.519, 5.669, 24.833], [7.209, 7.937, 24.833]]}, "structure_relaxed_by_DFT": {"cell_angstrom": [[7.857, 0.0, 0.0], [-3.929, 6.805, 0.0], [0.0, 0.0, 30.333]], "elements": ["O", "O", "O", "O", "La", "La", "La", "La", "O", "O", "O", "O", "La", "La", "La", "La", "O", "O", "O", "O", "O", "O", "O", "O", "La", "La", "La", "La", "O", "O", "O", "O", "La", "La", "La", "La", "O", "O", "O", "O", "Os", "Os", "Os", "Os", "Os", "Os", "Os", "Os", "Os", "Os", "Os", "Os", "Os", "Os", "Os", "Os", "Os", "Os", "Os", "Os", "Os", "Os", "Os", "Os", "Os", "Os", "Os", "Os", "Os", "Os", "Os", "Os", "Os", "Os", "Os", "Os"], "positions_angstrom": [[0.006, 2.272, 5.5], [-1.959, 5.675, 5.5], [3.934, 2.272, 5.5], [1.97, 5.675, 5.5], [1.982, 1.147, 6.103], [0.018, 4.549, 6.103], [5.91, 1.147, 6.103], [3.946, 4.549, 6.103], [3.91, 6.79, 7.606], [5.874, 3.388, 7.606], [-0.019, 6.79, 7.606], [1.945, 3.388, 7.606], [0.004, 2.271, 9.084], [-1.96, 5.673, 9.084], [3.933, 2.271, 9.084], [1.968, 5.673, 9.084], [1.964, 1.134, 9.743], [0.0, 4.536, 9.743], [5.893, 1.134, 9.743], [3.929, 4.536, 9.743], [-0.023, 2.254, 11.618], [-1.962, 5.671, 11.423], [3.954, 2.256, 11.62], [1.967, 5.703, 11.618], [1.966, 1.083, 12.194], [-0.039, 4.562, 12.196], [5.894, 1.136, 12.248], [3.974, 4.564, 12.195], [8.172, -0.18, 13.747], [5.895, 3.76, 13.749], [3.62, -0.177, 13.749], [1.956, 3.414, 13.789], [0.014, 2.276, 15.189], [-1.963, 5.671, 15.218], [3.925, 2.272, 15.192], [1.966, 5.654, 15.186], [1.968, 1.315, 16.027], [0.155, 4.449, 16.032], [5.898, 1.132, 14.74], [3.777, 4.445, 16.027], [3.262, 8.683, 18.296], [5.902, 4.154, 18.326], [0.683, 8.683, 18.296], [4.59, 6.428, 18.325], [3.325, 4.184, 18.105], [5.9, 8.644, 18.106], [1.973, 6.449, 18.295], [8.477, 4.183, 18.109], [7.215, 6.428, 18.326], [7.224, 3.402, 20.417], [5.903, 5.67, 20.446], [4.58, 3.403, 20.416], [4.599, 7.948, 20.418], [3.277, 5.659, 20.417], [9.831, 3.402, 20.308], [1.974, 7.938, 20.436], [8.527, 5.659, 20.417], [7.205, 7.948, 20.416], [3.282, 8.695, 22.615], [5.901, 4.159, 22.615], [0.662, 8.695, 22.615], [4.591, 6.427, 22.615], [3.282, 4.159, 22.615], [5.901, 8.695, 22.615], [1.972, 6.427, 22.615], [8.52, 4.159, 22.615], [7.21, 6.427, 22.615], [7.21, 3.403, 24.77], [5.901, 5.671, 24.77], [4.591, 3.403, 24.77], [4.591, 7.939, 24.77], [3.282, 5.671, 24.77], [9.829, 3.403, 24.77], [1.972, 7.939, 24.77], [8.52, 5.671, 24.77], [7.21, 7.939, 24.77]]}, "notes_on_the_results": {"warnings": ["The ceramic's top, from which the height is taken, is at its highest O, and 0.24 Å above the bare face's. Of the atoms in its outer 1 Å, 3 of 4 O have risen by 0.24 to 0.25 Å and 1 of 4 O has sunk by 1.03 Å. The rest have kept their heights within 0.1 Å."]}, "run_times": ["search of a film's placings with PET-MAD (76 atoms): 77 s on 16 vCPUs (AMD EPYC).", "r²SCAN+rVV10 relaxation of a slab, 5 runs (36 to 76 atoms): 20 to 294 s each on 16 vCPUs (AMD EPYC).", "r²SCAN+rVV10 levels of a slab (76 atoms): 92 s on 16 vCPUs (AMD EPYC)."]}